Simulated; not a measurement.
{"formula": "Hf2TiAg", "space_group": "P4/mmm", "property": "optical response and colour of a metal", "method": {"name": "r²SCAN", "program": "dft", "known_error": "In our tests on 21 metals, its reflectance near 633 nm missed the measured one by 4 percentage points in the median, but by 19 to 28 in copper, TiN and AuAl₂, and in an earlier test by 38 in VN."}, "notes": ["The spectrum is that of independent particles, without local fields or spin–orbit coupling. The free electrons' damping isn't calculated, but taken as 0.1 eV. The transitions between bands are smeared by 0.1 eV, and their lifetimes, which would smooth peaks and dips, are left out.", "A reflectance is a flat surface's at normal incidence, and the colour is that of its mirror reflection in daylight. They and ε are means over polarisations. The film is free-standing and has that mean ε, and the sunlight is AM1.5G. The sphere is far smaller than the wavelength, and a value for a range is a mean over photon energy.", "r²SCAN puts the filled d bands of Ag too high, so any transitions from them begin too low, in a true metal by some tenths of an eV.", "The lowest plasmon is taken as the first energy at which ε₁ rises through zero with an ε₂ under 2, or under 5 if that zero is sharp. The strongest peak of energy loss can lie far higher. Over 8 eV ε₁ often grazes zero, so the plasmon can be many eV wide, and another zero could have counted. Its energy hasn't been tested against measurement."], "structure": {"cell": {"a": 3.093, "c": 8.167}, "sites": [["Hf", "2g", 0, 0, 0.2464], ["Ti", "1c", 0.5, 0.5, 0], ["Ag", "1d", 0.5, 0.5, 0.5]], "relaxed_in": "r²SCAN", "starting_structure": "a calculated one from the Alexandria database"}, "values": {"unscreened_plasma_energy_of_free_electrons_eV": 3.19, "least_unscreened_plasma_energy_over_polarisations_eV": 2.57, "polarisation_of_plasmon_and_onset": "across c", "lowest_plasmon_eV": 14.42, "interband_onset_eV": null, "reflectance_percent": {"450 nm": 56, "550 nm": 64, "633 nm": 67, "650 nm": 68}, "permittivity_at_633_nm": {"ε1": -12, "ε2": 29}, "interband_ε2": {"0.5 eV": 62, "0.75 eV": 38, "1 eV": 28, "1.25 eV": 35, "1.5 eV": 44, "2 eV": 26, "3 eV": 12, "5 eV": 7.0}, "plasmonic_quality_−ε1/ε2_at_633_nm": 0.41, "colour_CIELAB": {"L*": 84, "a*": 1, "b*": 7, "C*": 7}, "sunlight_absorbed_by_an_opaque_piece_percent": 39, "daylight_through_a_10_nm_film_percent": 21, "width_of_hyperbolic_range_eV": 0.0, "absorption_of_a_small_sphere_in_water_um2_per_um3": {"400 to 700 nm": 16, "700 to 1350 nm": 3.4}, "mean_interband_ε2_from_800_to_2500_nm": 38}, "ground_state": {"method": "r²SCAN", "program": "dft", "energy_above_hull_meV_per_atom": 62, "magnetic_order": "none"}, "notes_on_the_results": {"notes": ["The free electrons' plasma energy is 3.19 eV (3.5 across c and 2.6 along c). The plasmon is given for light polarised across c, where the crystal conducts best. That polarisation's ε₁ first rises through zero at 0.91 eV, but with an ε₂ of 30 that is too damped to count as a plasmon. The lowest zero that is sharp, or has little loss, is the plasmon at 14.42 eV. By axis, the lowest plasmons are: none under 8 eV (a zero at 0.91 eV is too damped) across c and 7.54 eV (a zero at 0.70 eV is too damped) along c.", "Up to 8 eV, the mean ε₂ of the transitions between bands has a local peak of 44 at 1.5 eV. For light polarised across c, the ε₂ of the transitions between bands is already over 1 at 0.3 eV, the lowest energy that is looked at, so no onset is given. A clear window, in which it stays under 1 just above the plasmon, is looked for only where the plasmon lies under 5 eV.", "At 633 nm, depending on the polarisation, it reflects 66% across c and 70% along c, a contrast of 4 points.", "The absorption of a small sphere of it in water has no strong, clear peak between 0.5 and 5 eV, but rises to 68 μm² per μm³ by 5 eV. The sphere's plasmon needs ε₁ near −3.5 and a small ε₂.", "From 4.83 eV to 5.22 eV, ε₁ is negative for one polarisation and positive for another, and that is the widest of several such stretches. But to count as hyperbolic it has to be larger in size than ε₂ in both, and no such range is 0.05 eV wide. Within that stretch it comes nearest at 5.08 eV, where ε is −1.7 + 7.2i across c and 0.44 + 7.2i along c."]}, "run_times": {"this_property": ["r²SCAN single point with independent-particle optics (4 atoms, 768 k-points, 192-point k-mesh for the optics, 82 bands, k·p interpolation between the k-points): 35 s on 4 vCPUs (AMD EPYC)."]}}